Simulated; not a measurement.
{"formula": "Pt2CuSn", "space_group": "Pmmn", "property": "relaxed structure and formation energy", "method": {"name": "r²SCAN", "program": "our DFT code", "known_error": "On alloys and other crystals with few anions or none in our tests, it missed measured formation enthalpies by 0.05 eV per atom and volumes by 1.5% on average. Its competing phases and elements may have used any of our builds. Put on one zero, their energies agreed within 0.13 meV per atom in nine of ten, but about one magnetic run in fifty ended in another state."}, "notes": ["A learned potential took the relaxation's first steps, and DFT finished it. No distortion of lower symmetry was looked for, except any that an order of spins or orbitals brings, so the crystal may be unstable against one.", "The values with spin–orbit coupling rest on a further run, with no atom moved. All the others leave it out. In our tests on six compounds, our DFT code and VASP differed by 0.01 eV per atom on average in the coupling's effect on the formation energy.", "The hull is built from a list of measured and predicted phases of these elements, in the same method. Most of those were relaxed by a learned potential and then loosely by DFT, which in a few left the potential's cell as it was.", "In our tests the cohesive energies of 22 transition metals missed by 0.4 eV per atom on average, and a compound carries its elements' errors in proportion.", "The states at the Fermi level are averaged over about 0.1 eV.", "The formation energy is relative to fcc Pt, fcc Cu and grey Sn.", "r²SCAN puts grey tin, the reference for Sn, about 0.1 eV per atom too far below white tin, the metal (against the real difference in Mehl et al., arXiv:2010.07168). So a metal's formation energy can be about 0.1 eV too high for each Sn atom, as our fit to measured intermetallics also finds, with a wide scatter. That changes its energy above the hull only where elemental Sn is a competing phase."], "values": {"formation_energy_eV_per_atom": -0.348, "energy_above_hull_meV_per_atom": 55, "cohesive_energy_eV_per_atom": 4.98, "band_gap_eV": 0.0, "states_at_fermi_level_per_eV_per_atom": 0.29, "unenhanced_sommerfeld_coefficient_mJ_per_K2_per_mol_of_atoms": 0.68, "density_g_per_cm3": 15.25, "volume_Å3_per_atom": 15.58, "magnetic_order": "none", "formation_energy_with_spin_orbit_eV_per_atom": -0.31, "band_gap_with_spin_orbit_eV": 0.0, "states_at_fermi_level_with_spin_orbit_per_eV_per_atom": 0.3, "dimensions_of_bonding": 3, "is_polar": false, "nearest_neighbours_Å": {"Pt–Cu": 2.73, "Pt–Sn": 2.75}, "neighbours": {"Pt": "4 Cu (1 at 2.73, 2 at 2.74 and 1 at 2.82 Å), 4 Sn (3 at 2.75 and 1 at 2.80 Å) and 4 Pt (1 at 2.82, 1 at 2.83 and 2 at 3.00 Å) [anticuboctahedron]", "Cu": "8 Pt (2 at 2.73, 4 at 2.74 and 2 at 2.82 Å) and 4 Sn (2 at 2.83 and 2 at 3.02 Å) [anticuboctahedron]", "Sn": "8 Pt (6 at 2.75 and 2 at 2.80 Å) and 4 Cu (2 at 2.83 and 2 at 3.02 Å) [anticuboctahedron]"}, "lowest_mixture_of_other_formulas": [{"formula": "Pt4Cu3Sn", "space_group": "I4/mmm", "share_of_atoms": 0.667, "formation_energy_eV_per_atom": -0.301, "structure_is_from": "Alexandria"}, {"formula": "PtSn", "space_group": "P6_3/mmc", "share_of_atoms": 0.333, "formation_energy_eV_per_atom": -0.607, "structure_is_from": "the Materials Project"}], "energy_above_that_mixture_meV_per_atom": 55}, "structure": {"origin_choice": 2, "cell": {"a": 4.617, "b": 5.647, "c": 4.782}, "sites": [["Pt", "4e", 0.25, 0.4998, 0.2007], ["Cu", "2a", 0.25, 0.25, 0.7125], ["Sn", "2b", 0.25, 0.75, 0.6944]], "relaxed_in": "r²SCAN", "before_relaxation": {"source": "a calculated one from the Alexandria database", "space_group": "Pmmn", "origin_choice": 2, "cell": {"a": 4.67, "b": 5.695, "c": 4.833}, "sites": [["Pt", "4e", 0.25, 0.5, 0.2022], ["Cu", "2a", 0.25, 0.25, 0.7155], ["Sn", "2b", 0.25, 0.75, 0.696]]}}, "notes_on_the_results": {"notes": ["Another structure of this formula, one from Alexandria in space group I4/mmm, lies 12 meV per atom below the crystal. That structure has a formation energy of −0.360 eV per atom and 15.5 Å³ per atom, and is listed with 4 atoms in its primitive cell. On its own mesh of k-points, that structure's gap is zero in r²SCAN.", "No lower state came from starting with parallel spins."]}, "run_times": {"relaxation_and_ground_state": ["The learned potential PET-MAD, first guess at the structure, which DFT may not use (8 atoms): 14 s on 4 vCPUs (Intel Xeon).", "Our DFT code, r²SCAN single point, 5 runs (8 atoms): from 8 s (72 k-points, spin-polarised) to 20 s (756 k-points) on 4 vCPUs (AMD EPYC), summing to 66 s.", "Our DFT code, r²SCAN relaxation, 2 runs (8 atoms, 5 steps): 12 s (300 k-points) and 28 s (756 k-points) on 16 vCPUs.", "Our DFT code, r²SCAN single point with band energies (8 atoms, 360 k-points, bands at 280 k-points): 11 s on 16 vCPUs (AMD EPYC).", "Our DFT code, r²SCAN single point with density of states (8 atoms, 180 k-points, 1,440-point k-mesh for the density of states): 10 s on 16 vCPUs (AMD EPYC).", "Our DFT code, r²SCAN+SOC single point with density of states (8 atoms, 180 k-points, 1,440-point k-mesh for the density of states): 45 s on 16 vCPUs (Intel Xeon).", "Together these used 34 vCPU-minutes."]}}